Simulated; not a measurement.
{"formula": "Hf2CoAs2", "space_group": "P6_3/mmc", "property": "magnetocrystalline anisotropy and orbital moments", "method": {"name": "r²SCAN with spin–orbit coupling, in the projected form, by second variation, summed by tetrahedra", "program": "dft", "known_error": "On 20 ferromagnetic metals in our tests, given their measured structures and orders, it had the measured easy direction for 16 and the anisotropy constant within a factor of two for 10, but another order can reverse its sign. r²SCAN has no unique form for spins that can tilt. On 60 random magnets with small cells, in the DFT code but with smearing, older PAW data and coarser k-meshes, the spin–orbit part in its multicollinear form, which we trust less, differed from the projected form's by a median of 21%, and had the other sign for 6. In the projected form, second variation came within 10% of self-consistent runs for 56 of the 58 of those that had both."}, "notes": ["With so heavy an element, second variation can be a third off a self-consistent result.", "The anisotropy is for 0 K, and includes the dipolar energy. We haven't tested the orbital moments against measurements.", "An element's sites are numbered as they come in the structure.", "The remaining notes are on the crystal's structure and ground state.", "r²SCAN puts the magnetic metals Cr, Fe and Co too low in energy beside many of their compounds, so one that has been made can seem unstable, most of all where that element is among its competing phases.", "r²SCAN can give a metal moments that are too large, or that the real one lacks, and can choose the wrong order."], "caution": "The crystal's structure or ground state is in some doubt; see the notes after the results.", "structure": {"cell": {"a": 3.976, "c": 12.354}, "sites": [["Hf", "4f", "1/3", "2/3", 0.6167], ["Co", "2b", 0, 0, 0.25], ["As", "2a", 0, 0, 0], ["As", "2c", "1/3", "2/3", 0.25]], "relaxed_in": "r²SCAN", "starting_structure": "a calculated one from the Alexandria database"}, "values": {"anisotropy_constant_MJ_per_m3": -0.45, "anisotropy_energy_meV_per_magnetic_atom": -0.24, "easy_plane_at_right_angles_to": "c", "direction_is_clear_of_the_k_point_error": true, "spin_magnetisation_T": 0.12, "orbital_moments_μB": {"spins along c": {"Co": 0.026}, "spins along a": {"Co": 0.077}}}, "ground_state": {"method": "r²SCAN", "program": "dft", "energy_above_hull_meV_per_atom": 84, "magnetic_order": "ferromagnetic", "kind_of_order_is_decided_in_this_method": false}, "notes_on_the_results": {"notes": ["Spin–orbit coupling is added to the collinear state by second variation. In r²SCAN the spin moments within atomic spheres are Co 0.86, As1 0.03 μB.", "The spins lie in the plane at right angles to c. Along c they cost 0.238 meV per magnetic atom more, so K = −0.45 MJ/m³, to within about 0.03 from the k-points and how they are summed.", "In meV per magnetic atom, the energy along a less that along c is made of −0.232 from spin–orbit coupling in second variation with smearing, −0.004 from removing the smearing and −0.002 from the dipolar fields between the atoms (without a sample's shape). Half the change in each element's spin–orbit energy is Hf −0.129, Co −0.092, As −0.009. That splits what two elements cause together equally between them, and would add up to the first part if second order were exact.", "Orbital moments are means over a site's atoms, projected on orthogonalised (Löwdin) atomic orbitals, in second variation, and positive where parallel to the atom's spin.", "The anisotropy field 2|K|/M would be 9.3 T, but no field, magnetic hardness or energy product is given as a value where μ₀M is under 0.2 T.", "The dipolar part is summed over the spin density of the run without spin–orbit coupling. It leaves out each atom's field on itself, taking an atom to be all the points that lie nearest to it. With touching spheres as the atoms, it would be −0.001 meV per magnetic atom, in place of −0.002.", "In its projected form, r²SCAN sees the spin density only along the direction that is being tested, so a tilt of the spins away from that direction has no exchange field.", "The finest k-mesh has 2,400 points. The directions' energies are summed on it by tetrahedra, which have no smearing but converge more slowly with the k-mesh. The density, the spin and orbital moments and the elements' shares have a Gaussian smearing of 0.1 eV. The PAW data and the cutoff, of 561 eV, are the defaults of the DFT code.", "The remaining notes are on the crystal's structure and ground state.", "The magnetic order is undecided, since the lowest states are too close to rank with confidence."]}, "run_times": {"this_property": ["r²SCAN single point (10 atoms, 300 k-points, spin-polarised): 31 s on 4 vCPUs (Intel Xeon).", "NumPy and SciPy, dipolar sum over the spin density: 8 s on 4 vCPUs (Intel Xeon).", "r²SCAN single point with force-theorem magnetic anisotropy, continued from the converged state (10 atoms, 300 k-points, 2,400-point k-mesh for the non-self-consistent bands, spin-polarised): 3.9 min on 4 vCPUs (Intel Xeon).", "Together these used 18 vCPU-minutes."]}}